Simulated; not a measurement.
{"formula": "AgInSiSe4", "space_group": "I-4", "property": "surface energy and band edges", "of": {"face": "(0 0 1)", "terminations": ["In, with 2 Se at 1.30 Å beneath it as cut", "2 Se, with AgSi at 1.38 Å beneath it as cut"]}, "method": {"name": "r²SCAN+rVV10 on a slab", "program": "dft"}, "notes": ["The cut breaks 6.0 In–Se (2.61 Å) bonds per nm², for the two new faces together.", "The slab's two sides differ, so its energy and stress are their means, and any pair of numbers is in the order of the terminations.", "The slab is bare and stoichiometric. A learned potential (PET-OMat) chose its cut.", "The remaining notes are on the crystal's structure and ground state.", "r²SCAN+rVV10 puts Cu's and Ag's filled d levels too high, so such a compound's gap is typically 0.6 to 1.1 eV too narrow, and can close."], "caution": "Some of these results are doubtful; see the notes after them.", "structure": {"cell": {"a": 5.755, "c": 10.716}, "sites": [["Ag", "2a", 0, 0, 0], ["In", "2c", 0, 0.5, 0.25], ["Si", "2b", 0, 0, 0.5], ["Se", "8g", 0.1952, 0.2497, 0.6287]], "relaxed_in": "r²SCAN+rVV10", "starting_structure": "a calculated one, made by putting other elements into a structure from the Materials Project or the Crystallography Open Database and relaxing it with the learned potential PET-OMat", "slab": {"atoms": 56, "thickness_A": 21.4, "surface_cell": {"a": 5.75, "b": 11.51, "gamma": 90.0}}}, "values": {"mean_surface_energy_J_per_m2": null, "ionisation_energy_eV": null, "electron_affinity_eV": null}, "ground_state": {"method": "r²SCAN+rVV10", "program": "dft", "energy_above_hull_meV_per_atom": 0, "magnetic_order": "none"}, "notes_on_the_results": {"notes": ["As cut, the slab has an electric field inside, from a polar cut or from charge that passes between its sides, and it wasn't relaxed. Another termination of this face needn't have one. Such a field tilts a slab's levels, and makes its energy depend on its thickness. So its figures are unreliable, and none is given as a value."], "on_the_method": {"known_error": "None applies, since it gives no value."}}, "run_times": {"this_property": ["The learned potential PET-OMat, first guess at the structure, which DFT may not use (7 atoms): 7 s on 4 vCPUs (Intel Xeon).", "The learned potential PET-OMat, screening and relaxations of candidate slabs, 4 runs (at most 128 atoms): from 93 s (1 face) to 4.5 min (14 faces) on 16 vCPUs, summing to 9.3 min.", "r²SCAN+rVV10 single point, 25 runs: from 12 s (14 atoms, 112 k-points) to 7.3 min (84 atoms, 45 k-points, cell with vacuum) on 16 vCPUs (AMD EPYC), summing to 45 min.", "r²SCAN+rVV10 single point, 5 runs: from 10 s (7 atoms, 54 k-points) to 31 s (14 atoms, 45 k-points) on 4 vCPUs, summing to 99 s.", "r²SCAN+rVV10 relaxation in a fixed cell, 5 runs (cell with vacuum): from 35 s (42 atoms, 4 k-points, 6 steps) to 8.0 min (84 atoms, 18 k-points, 10 steps) on 16 vCPUs (AMD EPYC), summing to 16 min.", "r²SCAN+rVV10 single point with band energies, 2 runs (cell with vacuum): 2.1 min (56 atoms, 16 k-points, bands at 20 k-points) and 12 min (84 atoms, 45 k-points, bands at 17 k-points) on 16 vCPUs (AMD EPYC).", "r²SCAN+rVV10 single point with band energies (7 atoms, 4×4×4 k-mesh, bands at 1 k-point): 7 s on 4 vCPUs (AMD EPYC).", "HSE06 single point with band energies (7 atoms, 4×4×4 k-mesh, bands at 1 k-point): 17 s on 16 vCPUs (AMD EPYC).", "HSE06 single point, 2 runs (cell with vacuum): 83 s (42 atoms, 4 k-points) and 8.0 min (56 atoms, 6 k-points) on 16 vCPUs (AMD EPYC).", "r²SCAN+rVV10 single point (7 atoms, 72 k-points): 8 s on 4 vCPUs (AMD EPYC 9R45).", "Together these used 25 vCPU-hours.", "These runs were for 6 cuts of its faces together."]}}